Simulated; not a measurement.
{"formula": "W2BeB", "space_group": "Amm2", "property": "plasma frequency and Fermi velocity", "method": {"name": "r²SCAN", "program": "The DFT code and BoltzTraP2 26.3.1", "known_error": "In our tests on 28 metals, its plasma frequencies missed the measured ones by 13% in the median and were mostly too high, most of all in the magnets Fe and FeSn, at 1.7 and 2.6 times the measured."}, "notes": ["BoltzTraP2 interpolated the bands from 1928 irreducible k-points. The sums over the Fermi surface are at 300 K, without spin–orbit coupling. The plasma frequency is Drude's, unscreened. All electrons are taken to have one mean free path λ, which isn't calculated. Correlations that make electrons heavier are left out."], "values": {"plasma_frequency_eV": 6.06, "rms_fermi_velocity_1e5_m_per_s": 6.3, "resistivity_times_mean_free_path_1e-16_ohm_m2": 9.19, "lowest_plasma_frequency_eV": 5.34, "highest_plasma_frequency_eV": 6.66, "resistivity_times_mean_free_path_along_best_axis_1e-16_ohm_m2": 7.69, "resistivity_times_mean_free_path_along_worst_axis_1e-16_ohm_m2": 11.3}, "structure": {"cell": {"a": 3.17, "b": 3.179, "c": 8.57}, "sites": [["W", "2a", 0, 0, 0], ["W", "2b", 0.5, 0, 0.2958], ["Be", "2a", 0, 0, 0.7113], ["B", "2b", 0.5, 0, 0.5815]], "relaxed_in": "r²SCAN", "starting_structure": "a calculated one from the Open Quantum Materials Database"}, "ground_state": {"method": "r²SCAN", "program": "dft", "energy_above_hull_meV_per_atom": 0, "magnetic_order": "none"}, "notes_on_the_results": {"notes": ["The plasma frequency is 6.66 eV along c, 6.11 along a and 5.34 along b, with a root mean square of 6.06. On their own k-mesh, these sums have 0.38 states per eV and atom at the Fermi level.", "The resistivity times λ is 7.69 × 10⁻¹⁶ Ω m² along c, 9.24 along a and 11.3 along b, with a harmonic mean of 9.19."]}, "run_times": {"this_property": ["r²SCAN single point with band energies, 4 runs (4 atoms, 972 k-points): from 13 s (bands at 320 k-points) to 17 s (bands at 688 k-points) on 4 vCPUs (Intel Xeon), summing to 60 s.", "r²SCAN single point with band energies (4 atoms, 972 k-points, bands at 1,928 k-points): 10 s on 16 vCPUs (Intel Xeon).", "BoltzTraP2, band interpolation and Boltzmann transport, 3 runs (4 atoms, 4 bands): from 9 s (288 irreducible k-points) to 27 s (1,928 irreducible k-points) on 4 vCPUs (Intel Xeon), summing to 45 s.", "Together these used 9.7 vCPU-minutes."]}}